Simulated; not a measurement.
{"formula": "TlCu2TaS4", "space_group": "Ama2", "property": "piezoelectric response", "method": {"name": "r²SCAN, from the Berry phases and stresses of strained cells, the Born charges and the vibrations at Γ, at 0 K", "program": "dft", "known_error": "In our tests of r²SCAN on three crystals like wurtzite, d₃₃ was 2 to 20% from the measured one, and a soft crystal's coefficients, or those whose electrons' and atoms' parts largely cancel, can be much further off."}, "notes": ["The values leave out spin–orbit coupling.", "The remaining notes are on the crystal's structure and ground state.", "r²SCAN puts Cu's and Ag's filled d levels too high, so such a compound's gap is typically 0.6 to 1.1 eV too narrow, and can close.", "With spin–orbit coupling a gap in r²SCAN is usually too narrow, so it needn't be nearer the real one than the gap without."], "caution": "Some of these results are doubtful; see the notes after them.", "structure": {"cell": {"a": 7.418, "b": 18.394, "c": 5.521}, "sites": [["Tl", "4b", 0.25, 0.1815, 0], ["Cu", "4a", 0, 0, 0.2263], ["Cu", "4b", 0.25, 0.394, 0.2082], ["Ta", "4b", 0.25, 0.3885, 0.7078], ["S", "4b", 0.25, 0.2909, 0.4538], ["S", "4b", 0.25, 0.493, 0.4713], ["S", "8c", 0, 0.394, 0.9524]], "relaxed_in": "r²SCAN", "starting_structure": "a calculated one from the Materials Project"}, "values": {"largest_longitudinal_e_C_per_m2": null, "largest_longitudinal_d_pC_per_N": null, "largest_shear_d_pC_per_N": null, "size_of_hydrostatic_d_pC_per_N": null, "largest_longitudinal_g_mV_m_per_N": null, "largest_thickness_coupling_k2_percent": null, "largest_shear_thickness_coupling_k2_percent": null, "largest_clamped_film_e31f_C_per_m2": null, "largest_harvesting_figure_GPa": null, "e_C_per_m2": null, "d_pC_per_N": null}, "ground_state": {"method": "r²SCAN", "program": "dft", "energy_above_hull_meV_per_atom": 0, "magnetic_order": "none"}, "notes_on_the_results": {"notes": ["No reliable coefficients were found. The lowest vibration at Γ has a frequency of 19i cm⁻¹, which is within its error of zero, so the calculation can't tell whether the crystal would distort. That vibration's kinetic energy is 60% Tl, 21% S and 12% Ta."]}, "run_times": {"this_property": ["r²SCAN DFPT Γ-point phonons, permittivity and Born charges with their ground state (16 atoms, 48 k-points, further k-points of its own for the field's response): 1.8 min on 16 vCPUs (Intel Xeon).", "r²SCAN DFPT Γ-point phonons with their ground state (16 atoms, 162 k-points): 3.7 min on 16 vCPUs (Intel Xeon).", "Together these used 87 vCPU-minutes."]}}